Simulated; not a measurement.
{"formula": "SrCoIrO6", "space_group": "P312", "property": "phonon spectrum", "method": {"name": "harmonic phonons by finite displacements in r²SCAN+U", "program": "The DFT code for the forces and phonopy 4.13 for the interpolation, with our own scripts for the force constants and sums", "known_error": "In our tests on crystals that r²SCAN makes magnetic metals, the highest optical frequency at Γ, without any longitudinal shift, was typically 4% from the measured one and at worst 19% (12 crystals), but it gave a stable ferromagnet (hcp Co) a large imaginary mode in two programs."}, "notes": ["The force constants are from frozen waves at 6 distinct wavevectors, on a superlattice that is at least 10 Å across. The softest waves were calculated again with more k-points.", "Its magnetic state has less symmetry than its space group, as has any distortion that comes with it, which can split modes, and where it makes two kinds of one named point, the softer is listed.", "The electrons are smeared by 0.15 eV, which weakens any anomaly that comes from the Fermi surface.", "The sums over the modes are given whether or not the crystal survives to each temperature, and leave out anharmonicity, thermal expansion, the electrons' part and the spins' part.", "The k-points can move a metal's low modes far: in our tests a denser mesh raised one by half in one metal, and made a large imaginary one real in another.", "The spectrum is that of this magnetic state, and weak moments that the real metal lacks could hide an instability.", "An instability that the Fermi surface causes between the calculated wavevectors could be missed, as could a weak one to a uniform strain.", "The Debye temperature is that of a Debye spectrum with the same mean frequency, and can lie far from the usual one, which rests on the sound waves.", "The dispersion's lines are in the reciprocal axes of the conventional cell, and run from Γ up to the wave that doubles the primitive cell. A point with * is interpolated, which is least sure for the lowest branches, and can make a real mode imaginary. The moments make some equivalent directions unlike. Each line is only one of those, and its indices don't say which.", "The values leave out spin–orbit coupling.", "The remaining notes are on the crystal's structure and ground state.", "The magnetic orders were compared without spin–orbit coupling, which is strong on Ir, and can change which is lowest.", "r²SCAN+U can choose the wrong magnetic order, or give one to a crystal that really has none."], "caution": "Some of these results are doubtful; see the notes after them.", "values": {"has_imaginary_modes": false, "highest_frequency_cm-1": 738, "optical_frequencies_at_gamma_cm-1": [117, 122, 131, 183, 212, 242, 256, 272, 273, 331, 347, 357, 429, 477, 519, 526, 534, 534, 548, 582, 622, 651, 670, 738], "frequencies_at_zone_boundary_cm-1": {"L": [31, 73, 109, 120, 124, 142, 177, 197, 216, 242, 272, 283, 290, 359, 364, 487, 502, 518, 518, 535, 553, 577, 579, 632, 633, 678, 688], "M": [40, 81, 100, 106, 136, 141, 166, 186, 223, 242, 279, 286, 294, 357, 357, 491, 494, 507, 524, 526, 554, 560, 591, 614, 654, 670, 711], "A": [58, 58, 88, 102, 106, 147, 184, 221, 231, 257, 278, 280, 321, 350, 361, 449, 480, 519, 525, 542, 548, 552, 562, 641, 645, 690, 700]}, "dispersion_cm-1": {"(ζ, 0, 0)": {"ζ = 0": [0, 0, 0, 117, 122, 131, 183, 212, 242, 256, 272, 273, 331, 347, 357, 429, 477, 519, 526, 534, 534, 548, 582, 622, 651, 670, 738], "ζ = 1/4*": [27, 59, 98, 107, 121, 132, 182, 207, 240, 262, 271, 277, 317, 348, 361, 455, 483, 514, 519, 537, 543, 558, 583, 617, 650, 667, 729], "ζ = 1/2": [53, 75, 103, 110, 137, 144, 170, 210, 243, 262, 279, 280, 289, 350, 364, 475, 490, 509, 517, 537, 559, 568, 577, 612, 653, 661, 719]}, "(ζ, ζ, 0)": {"ζ = 0": [0, 0, 0, 117, 122, 131, 183, 212, 242, 256, 272, 273, 331, 347, 357, 429, 477, 519, 526, 534, 534, 548, 582, 622, 651, 670, 738], "ζ = 1/3*": [79, 82, 114, 121, 122, 139, 185, 198, 234, 239, 273, 282, 302, 346, 361, 485, 492, 505, 521, 547, 552, 562, 581, 615, 641, 680, 709], "ζ = 1/2": [53, 75, 103, 110, 137, 144, 170, 210, 243, 262, 279, 280, 289, 350, 364, 475, 490, 509, 517, 537, 559, 568, 577, 612, 653, 661, 719]}, "(0, 0, ζ)": {"ζ = 0": [0, 0, 0, 117, 122, 131, 183, 212, 242, 256, 272, 273, 331, 347, 357, 429, 477, 519, 526, 534, 534, 548, 582, 622, 651, 670, 738], "ζ = 1/4*": [36, 40, 62, 111, 115, 140, 184, 216, 237, 256, 274, 276, 327, 348, 359, 439, 479, 519, 526, 537, 542, 549, 572, 638, 646, 670, 726], "ζ = 1/2": [58, 58, 88, 102, 106, 147, 184, 221, 231, 257, 278, 280, 321, 350, 361, 449, 480, 519, 525, 542, 548, 552, 562, 641, 645, 690, 700]}}, "density_of_states": {"bin_width_cm-1": 40, "percent_of_modes": [1, 6, 9, 7, 5, 5, 10, 6, 5, 3, 0, 3, 9, 11, 6, 4, 7, 4, 1]}, "mean_frequency_cm-1": 367, "mean_frequency_by_element_cm-1": {"Sr": 120, "Co": 324, "Ir": 187, "O": 445}, "debye_temperature_of_the_mean_frequency_K": 704, "widest_gap_cm-1": 57, "branch_groups": [{"branches": 13, "range_cm-1": [0, 331], "kinetic_energy_percent": {"O": 46, "Sr": 23, "Ir": 20, "Co": 12}}, {"branches": 2, "range_cm-1": [344, 372], "kinetic_energy_percent": {"O": 57, "Co": 36}}, {"branches": 8, "range_cm-1": [429, 601], "kinetic_energy_percent": {"O": 90}}, {"branches": 4, "range_cm-1": [612, 738], "kinetic_energy_percent": {"O": 94}}], "zero_point_energy_meV_per_atom": 68.2, "vibrational_free_energy_meV_per_atom": {"50 K": 68, "100 K": 66, "200 K": 56, "298 K": 40, "600 K": -47, "1000 K": -218}, "vibrational_entropy_J_per_K_mol_atoms": {"50 K": 1.8, "100 K": 5.5, "200 K": 13.1, "298 K": 19.8, "600 K": 34.6, "1000 K": 46.7}, "isochoric_heat_capacity_J_per_K_mol_atoms": {"50 K": 3.3, "100 K": 7.7, "200 K": 14.6, "298 K": 18.7, "600 K": 23.0, "1000 K": 24.2}, "isochoric_specific_heat_at_298_K_J_per_g_K": 0.388, "mean_on_site_force_constant_N_per_m": {"Sr": 85, "Co": 443, "Ir": 694, "O": 217}}, "structure": {"cell": {"a": 5.039, "c": 5.351}, "sites": [["Sr", "1a", 0, 0, 0], ["Co", "1d", "1/3", "2/3", 0.5], ["Ir", "1f", "2/3", "1/3", 0.5], ["O", "6l", 0.0029, 0.3814, 0.6954]], "relaxed_in": "r²SCAN+U (U = 2.3 eV on Co)", "starting_structure": "a calculated one from the Alexandria database"}, "ground_state": {"method": "r²SCAN+U", "program": "dft", "energy_above_hull_meV_per_atom": 26, "magnetic_order": "antiferromagnetic"}, "notes_on_the_results": {"notes": ["The zone's boundary is listed only where a wave doubles the cell. The softest mode there has 41% of its kinetic energy on Ir, 26% on Sr, 21% on O and 11% on Co, and moves the atoms mostly perpendicular to c.", "It's calculated as a metal, without LO–TO splitting, so if the real crystal has a gap, the top of each band of modes may be too low.", "The forces are those of its calculated antiferromagnetic order at 0 K.", "The remaining notes are on the crystal's structure and ground state.", "In its magnetic order, a distortion strains the crystal by up to 1.2% and shifts atoms by up to 0.03 Å, which is averaged out in the structure that is given.", "The crystal comes out as a metal with its U, which suits insulators: a U favours moments, and an order of charges or orbitals that would open a gap can be missed.", "Spin–orbit coupling takes the ground state's density of states at the Fermi level from 0.25 to 0.32 per eV per atom."]}, "run_times": {"this_property": ["r²SCAN+U single point, 170 runs (spin-polarised): from 28 s (18 atoms, 288 k-points) to 6.3 min (36 atoms, 360 k-points) on 16 vCPUs, summing to 5.8 h.", "phonopy, phonon spectrum and thermal properties from given force constants (9 atoms): 2 s on 4 vCPUs (AMD EPYC).", "phonopy, phonon density of states from given force constants (9 atoms): 2 s on 4 vCPUs (AMD EPYC).", "phonopy, phonon dispersion from given force constants (9 atoms): 1 s on 4 vCPUs (AMD EPYC).", "Together these used 93 vCPU-hours."]}}